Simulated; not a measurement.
{"formula": "C10H8N14O10", "space_group": "P-1", "property": "electric field gradients and quadrupole couplings", "method": {"name": "r²SCAN+rVV10", "program": "dft", "known_error": "In our tests on 74 crystals, 83 quadrupole couplings of various elements lay typically 10% from the measured ones, and within 25% four times in five, though small ones can be far off."}, "notes": ["The gradients are for atoms at rest. Vzz is the tensor's principal value of largest size. A coupling is the size of eQVzz/h, for the isotope's tabulated quadrupole moment Q (Stone, IAEA, INDC(NDS)-0833, 2021). A site's number counts its element's sites in the structure's order.", "Our tests had no ²H, and no ¹⁴N in a molecule. Where water or a CH₃, NH₃ or NH₄ group turns, a measured coupling is an average, and can be far smaller.", "The remaining notes are on the crystal's structure and ground state.", "In a crystal of molecules, the gap in r²SCAN+rVV10 was typically 35 to 45% narrower than by G₀W₀ in our tests."], "caution": "Some of these results are doubtful; see the notes after them.", "values": {"sites": {"C1": {"Vzz_1e21_V_per_m2": -2.52, "asymmetry": 0.86}, "C2": {"Vzz_1e21_V_per_m2": -2.93, "asymmetry": 0.14}, "C3": {"Vzz_1e21_V_per_m2": -2.81, "asymmetry": 0.83}, "C4": {"Vzz_1e21_V_per_m2": -4.62, "asymmetry": 0.41}, "C5": {"Vzz_1e21_V_per_m2": -2.71, "asymmetry": 0.49}, "H1": {"Vzz_1e21_V_per_m2": 2.76, "asymmetry": 0.1, "isotope": "2H", "quadrupole_coupling_size_MHz": 0.19, "highest_NQR_line_MHz": 0.147}, "H2": {"Vzz_1e21_V_per_m2": 3.18, "asymmetry": 0.12, "isotope": "2H", "quadrupole_coupling_size_MHz": 0.22, "highest_NQR_line_MHz": 0.172}, "H3": {"Vzz_1e21_V_per_m2": 2.75, "asymmetry": 0.16, "isotope": "2H", "quadrupole_coupling_size_MHz": 0.19, "highest_NQR_line_MHz": 0.15}, "H4": {"Vzz_1e21_V_per_m2": 2.82, "asymmetry": 0.04, "isotope": "2H", "quadrupole_coupling_size_MHz": 0.195, "highest_NQR_line_MHz": 0.148}, "O1": {"Vzz_1e21_V_per_m2": 13.3, "asymmetry": 0.12, "isotope": "17O", "quadrupole_coupling_size_MHz": 8.21, "highest_NQR_line_MHz": 2.46}, "O2": {"Vzz_1e21_V_per_m2": 21.0, "asymmetry": 0.97, "isotope": "17O", "quadrupole_coupling_size_MHz": 13.0, "highest_NQR_line_MHz": 3.46}, "O3": {"Vzz_1e21_V_per_m2": 20.9, "asymmetry": 0.91, "isotope": "17O", "quadrupole_coupling_size_MHz": 13.0, "highest_NQR_line_MHz": 3.48}, "O4": {"Vzz_1e21_V_per_m2": 20.9, "asymmetry": 0.94, "isotope": "17O", "quadrupole_coupling_size_MHz": 12.9, "highest_NQR_line_MHz": 3.45}, "O5": {"Vzz_1e21_V_per_m2": -20.8, "asymmetry": 0.93, "isotope": "17O", "quadrupole_coupling_size_MHz": 12.8, "highest_NQR_line_MHz": 3.44}, "N1": {"Vzz_1e21_V_per_m2": -9.72, "asymmetry": 0.39, "Vzz_axis": "at 40° to its shortest bond (to C)", "isotope": "14N", "quadrupole_coupling_size_MHz": 4.81, "highest_NQR_line_MHz": 4.08}, "N2": {"Vzz_1e21_V_per_m2": -9.4, "asymmetry": 0.68, "Vzz_axis": "at 35° to its shortest bond (to C)", "isotope": "14N", "quadrupole_coupling_size_MHz": 4.65, "highest_NQR_line_MHz": 4.27}, "N3": {"Vzz_1e21_V_per_m2": -9.06, "asymmetry": 0.44, "Vzz_axis": "at 39° to its shortest bond (to C)", "isotope": "14N", "quadrupole_coupling_size_MHz": 4.48, "highest_NQR_line_MHz": 3.85}, "N4": {"Vzz_1e21_V_per_m2": -3.39, "asymmetry": 0.7, "Vzz_axis": "at 90° to the line to its nearest atom, an H", "isotope": "14N", "quadrupole_coupling_size_MHz": 1.67, "highest_NQR_line_MHz": 1.55}, "N5": {"Vzz_1e21_V_per_m2": 1.57, "asymmetry": 0.6, "Vzz_axis": "at 26° to its shortest bond (to O)", "isotope": "14N", "quadrupole_coupling_size_MHz": 0.776, "highest_NQR_line_MHz": 0.699}, "N6": {"Vzz_1e21_V_per_m2": 5.35, "asymmetry": 0.57, "Vzz_axis": "along a", "isotope": "14N", "quadrupole_coupling_size_MHz": 2.64, "highest_NQR_line_MHz": 2.36}, "N7": {"Vzz_1e21_V_per_m2": 1.64, "asymmetry": 0.83, "Vzz_axis": "at 31° to its shortest bond (to O)", "isotope": "14N", "quadrupole_coupling_size_MHz": 0.809, "highest_NQR_line_MHz": 0.775}}}, "structure": {"cell": {"a": 7.447, "b": 7.671, "c": 8.912, "alpha": 95.88, "beta": 105.88, "gamma": 117.12}, "sites": [["C", "2i", 0.0024, 0.4815, 0.0773], ["C", "2i", 0.0471, 0.098, 0.7992], ["C", "2i", 0.131, 0.5148, 0.3276], ["C", "2i", 0.2879, 0.5888, 0.4899], ["C", "2i", 0.3665, 0.1327, 0.8741], ["H", "2i", 0.1164, 0.9493, 0.2758], ["H", "2i", 0.152, 0.97, 0.6393], ["H", "2i", 0.4493, 0.2972, 0.1117], ["H", "2i", 0.507, 0.1239, 0.8754], ["O", "2i", 0.1885, 0.5913, 0.2055], ["O", "2i", 0.2298, 0.2728, 0.4781], ["O", "2i", 0.2835, 0.8792, 0.5036], ["O", "2i", 0.4208, 0.4933, 0.7121], ["O", "2i", 0.4844, 0.1314, 0.2925], ["N", "2i", 0.0711, 0.6264, 0.7241], ["N", "2i", 0.1441, 0.2051, 0.9505], ["N", "2i", 0.1558, 0.6496, 0.8875], ["N", "2i", 0.1807, 0.0516, 0.7494], ["N", "2i", 0.3164, 0.4488, 0.565], ["N", "2i", 0.3429, 0.2244, 0.9942], ["N", "2i", 0.3693, 0.7874, 0.5732]], "relaxed_in": "r²SCAN+rVV10", "starting_structure": "a measured one from the Crystallography Open Database"}, "ground_state": {"method": "r²SCAN+rVV10", "program": "dft", "energy_above_hull_meV_per_atom": 553, "magnetic_order": "none"}, "notes_on_the_results": {"notes": ["By Löwdin's projections, N1's p orbital along the axis of Vzz holds 1.56 electrons, and the two across it 1.09 each on average; N2's p orbital along the axis of Vzz holds 1.55 electrons, and the two across it 1.10 each on average; N3's p orbital along the axis of Vzz holds 1.55 electrons, and the two across it 1.10 each on average. These counts move charge from anions to cations, so they compare only between sites with like neighbours, and to about 0.03 electron. In our tests such counts followed large changes of a gradient, but not always those of about 10%.", "Where the asymmetry is near 1, Vzz's sign and axis say little."]}, "run_times": {"this_property": ["r²SCAN+rVV10 single point with electric field gradients (42 atoms, 100 k-points): 21 s on 16 vCPUs (AMD EPYC).", "r²SCAN+rVV10 single point (42 atoms, 100 k-points): 32 s on 16 vCPUs (AMD EPYC).", "Together these used 14 vCPU-minutes."]}}